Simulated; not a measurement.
{"formula": "CaMn4Si5O15", "space_group": "P-1", "property": "electronic permittivity and Born charges", "method": {"name": "HSE06 perturbation theory, with the ions held, on the structure from r²SCAN+U (U = 1.7 eV on Mn), in its magnetic order and averaged over that order's domains", "program": "dft", "known_error": "In our tests of HSE06 on 15 magnetic insulators, beside four in which it gave no value or didn't finish, the electronic permittivity was typically 6% from the measured one, and no crystal's mean error was much over 10%, except in two compounds of Eu, whose values were 20 and 51% too high."}, "notes": ["The indices and the reflectance, at normal incidence, hold well below the gap and above the vibrations, and the polarisability is by Clausius and Mossotti's relation. A single permittivity is a mean over directions, and the single index and the reflectance follow from the mean electronic permittivity. The principal indices are listed lowest first, and the birefringence is their spread.", "Tensors have x along a and y in the plane of a and b, and a Born tensor is that of the atom at its site's listed position, with a row for each direction of the field. An element's sites are numbered in the structure's order.", "The structure's stability wasn't tested in HSE06.", "The remaining notes are on the crystal's structure and ground state.", "In our tests on oxides of divalent Mn or Ni, the gap in r²SCAN with a U was mostly too narrow, by up to 1.8 eV.", "r²SCAN+U can choose the wrong magnetic order, or give one to a crystal that really has none."], "structure": {"cell": {"a": 6.721, "b": 7.724, "c": 11.846, "alpha": 105.5, "beta": 92.39, "gamma": 93.79}, "sites": [["Ca", "2i", 0.1348, 0.0464, 0.192], ["Mn", "2i", 0.299, 0.3051, 0.4781], ["Mn", "2i", 0.3126, 0.4924, 0.7708], ["Mn", "2i", 0.3752, 0.683, 0.0552], ["Mn", "2i", 0.4671, 0.8828, 0.3517], ["Si", "2i", 0.0026, 0.7794, 0.3748], ["Si", "2i", 0.1377, 0.2705, 0.9704], ["Si", "2i", 0.2087, 0.4616, 0.2389], ["Si", "2i", 0.2533, 0.7466, 0.5896], ["Si", "2i", 0.3446, 0.9268, 0.8459], ["O", "2i", 0.0165, 0.5795, 0.2794], ["O", "2i", 0.0532, 0.7431, 0.5045], ["O", "2i", 0.0816, 0.7422, 0.0879], ["O", "2i", 0.1316, 0.3177, 0.1131], ["O", "2i", 0.1577, 0.9298, 0.352], ["O", "2i", 0.1985, 0.0563, 0.9354], ["O", "2i", 0.1994, 0.8638, 0.7222], ["O", "2i", 0.2354, 0.2017, 0.6313], ["O", "2i", 0.2467, 0.3269, 0.317], ["O", "2i", 0.3071, 0.5525, 0.6003], ["O", "2i", 0.3093, 0.4007, 0.9359], ["O", "2i", 0.3861, 0.7524, 0.8893], ["O", "2i", 0.3949, 0.6005, 0.2314], ["O", "2i", 0.4409, 0.8436, 0.5407], ["O", "2i", 0.4622, 0.9545, 0.1769]], "relaxed_in": "r²SCAN+U (U = 1.7 eV on Mn)", "starting_structure": "a measured one from the Crystallography Open Database"}, "values": {"electronic_permittivity": 2.95, "refractive_index": 1.72, "principal_refractive_indices": [1.711, 1.715, 1.723], "birefringence": 0.012, "reflectance_below_the_gap": 0.07, "electronic_polarisability_Å3_per_formula_unit": 27.7, "electronic_permittivity_tensor": [[2.94, 0.01, 0.01], [0.01, 2.94, 0.01], [0.01, 0.01, 2.96]], "born_charges_e": [{"site": "Ca", "mean": 2.44, "tensor": [[2.37, 0, 0.04], [-0.01, 2.64, 0.05], [0.03, 0.11, 2.31]]}, {"site": "Mn1", "mean": 2.29, "tensor": [[2.25, -0.09, -0.17], [-0.11, 2.18, -0.03], [-0.17, -0.08, 2.45]]}, {"site": "Mn2", "mean": 2.36, "tensor": [[2.29, 0.03, 0.18], [0.04, 2.25, -0.03], [0.18, -0.02, 2.54]]}, {"site": "Mn3", "mean": 2.41, "tensor": [[2.43, -0.09, 0.02], [-0.1, 2.27, -0.01], [0.03, 0.02, 2.52]]}, {"site": "Mn4", "mean": 2.41, "tensor": [[2.48, -0.06, 0.07], [-0.04, 2.29, 0.12], [0.09, 0.08, 2.45]]}, {"site": "Si1", "mean": 3.19, "tensor": [[3.42, 0.17, 0.01], [0.38, 3.02, 0.08], [-0.09, -0.02, 3.11]]}, {"site": "Si2", "mean": 3.27, "tensor": [[3.36, 0.06, 0.18], [0.23, 3.13, 0.09], [-0.06, 0.19, 3.31]]}, {"site": "Si3", "mean": 3.27, "tensor": [[3.19, -0.01, -0.14], [-0.06, 3.44, -0.08], [-0.06, 0.02, 3.17]]}, {"site": "Si4", "mean": 3.25, "tensor": [[3.2, 0.06, 0.16], [-0.1, 3.3, -0.15], [0.09, -0.11, 3.24]]}, {"site": "Si5", "mean": 3.21, "tensor": [[3.0, 0.06, -0.22], [-0.03, 3.53, 0.1], [0.02, -0.03, 3.08]]}, {"site": "O1", "mean": -1.86, "tensor": [[-2.21, 0.4, 0.22], [0.35, -1.8, -0.5], [0.33, -0.57, -1.56]]}, {"site": "O2", "mean": -1.86, "tensor": [[-2.16, 0.15, -0.65], [0.08, -1.26, 0.37], [-0.63, 0.49, -2.16]]}, {"site": "O3", "mean": -1.84, "tensor": [[-2.49, 0.08, -0.26], [0.11, -1.51, -0.14], [-0.22, -0.21, -1.52]]}, {"site": "O4", "mean": -1.91, "tensor": [[-1.21, -0.12, -0.1], [-0.13, -1.53, -0.17], [-0.14, -0.2, -2.98]]}, {"site": "O5", "mean": -1.82, "tensor": [[-2.05, -0.3, 0.07], [-0.4, -1.93, 0.23], [0.07, 0.21, -1.49]]}, {"site": "O6", "mean": -1.9, "tensor": [[-1.86, 0.54, 0.35], [0.51, -2.19, -0.47], [0.43, -0.58, -1.64]]}, {"site": "O7", "mean": -1.87, "tensor": [[-1.57, 0.04, -0.03], [0.05, -1.4, -0.33], [-0.09, -0.25, -2.63]]}, {"site": "O8", "mean": -1.89, "tensor": [[-2.54, 0.08, -0.03], [0.13, -1.56, -0.01], [-0.01, 0.04, -1.58]]}, {"site": "O9", "mean": -1.85, "tensor": [[-1.31, 0.08, -0.17], [0.06, -2.13, 0.42], [-0.18, 0.46, -2.12]]}, {"site": "O10", "mean": -1.83, "tensor": [[-1.27, 0.09, 0.05], [0.18, -2.45, 0.01], [0.05, -0.02, -1.77]]}, {"site": "O11", "mean": -1.9, "tensor": [[-1.98, -0.3, 0.05], [-0.38, -2.01, 0.12], [0.13, 0.14, -1.73]]}, {"site": "O12", "mean": -1.84, "tensor": [[-1.2, 0.09, -0.04], [0.08, -2.44, 0.23], [-0.1, 0.25, -1.89]]}, {"site": "O13", "mean": -1.9, "tensor": [[-2.11, -0.31, 0.03], [-0.24, -1.94, 0.03], [-0.01, -0.01, -1.64]]}, {"site": "O14", "mean": -1.91, "tensor": [[-2.06, -0.24, 0.24], [-0.21, -1.93, 0.05], [0.24, 0.09, -1.74]]}, {"site": "O15", "mean": -1.89, "tensor": [[-1.97, -0.42, 0.11], [-0.38, -1.97, 0.05], [0.06, 0.02, -1.74]]}]}, "measured": ["Measured: refractive index 1.729 (rhodonite, at 589 nm, least principal value).", "Measured: refractive index 1.731 (rhodonite, at 589 nm, middle principal value).", "Measured: size of the birefringence 0.013 (rhodonite, single crystal)."], "ground_state": {"method": "r²SCAN+U", "program": "dft", "energy_above_hull_meV_per_atom": 0, "magnetic_order": "ferrimagnetic"}, "run_times": {"this_property": ["HSE06 single point (50 atoms, 6 k-points, spin-polarised): 82 s on 16 vCPUs (AMD EPYC).", "HSE06 DFPT permittivity and Born charges with their ground state (50 atoms, 6 k-points, further k-points of its own for the field's response, spin-polarised): 12 min on 32 vCPUs (AMD EPYC).", "Together these used 6.6 vCPU-hours."]}}